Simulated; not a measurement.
{"formula": "TlAgNpS3", "space_group": "Cmcm", "property": "Bader charges", "method": {"name": "r²SCAN, with Bader's analysis of the density", "program": "our DFT code", "known_error": "In our tests on over 100 crystals, our DFT code's and VASP's mean charges of an element differed by 0.01 e in the median, and by about 0.3 e at most, in perchlorates, where our DFT code's match a calculation with all the electrons."}, "notes": ["A Bader charge is not an oxidation state: in a salt it's usually smaller, and in an alloy it also counts how the atoms share the space.", "Our own script averages the atoms' charges, and gives any maximum of the density on a bond between two like atoms of a non-metal or metalloid to those atoms.", "The values leave out spin–orbit coupling.", "The remaining notes are on the crystal's structure and ground state.", "A partly filled 5f shell has several states in r²SCAN, and a calculation can end in one that is up to 0.1 eV per atom above the lowest, with another gap and another ranking of the magnetic orders.", "The ground state's moments on neptunium are the spins alone, without the orbital moments that spin–orbit coupling brings. The real moments on neptunium, and their order, may be quite different, or they may vanish.", "r²SCAN puts the filled 5f levels of neptunium too high and the empty ones too low, so the real gap may be much wider than r²SCAN's.", "r²SCAN can choose the wrong magnetic order, or give one to a crystal that really has none."], "values": {"mean_charges_e": {"Tl": 0.66, "Ag": 0.31, "Np": 2.02, "S": -1.0}, "mean_basin_volumes_Å3": {"Tl": 30.2, "Ag": 19.2, "Np": 19.1, "S": 27.2}}, "structure": {"cell": {"a": 4.086, "b": 13.885, "c": 10.577}, "sites": [["Tl", "4c", 0, 0.2718, 0.25], ["Ag", "4c", 0, 0.563, 0.25], ["Np", "4a", 0, 0, 0], ["S", "4c", 0, 0.9452, 0.25], ["S", "8f", 0, 0.3724, 0.5329]], "relaxed_in": "r²SCAN", "starting_structure": "a calculated one from the Open Quantum Materials Database"}, "ground_state": {"method": "r²SCAN", "program": "our DFT code", "energy_above_hull_meV_per_atom": 0, "magnetic_order": "antiferromagnetic"}, "run_times": {"this_property": ["Our DFT code, r²SCAN single point with Bader charges (24 atoms, 72 k-points, spin-polarised): 3.3 min on 16 vCPUs (AMD EPYC)."]}}